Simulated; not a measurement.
{"formula": "LiGaGe", "space_group": "P6_3mc", "property": "orbital make-up of the electronic states", "method": {"name": "r²SCAN, with Löwdin's projections of the states", "program": "our DFT code", "known_error": "In our tests on 61 crystals, our DFT code and VASP agreed within 0.05 eV on a centre and 1 point on a share nine times in ten, but another choice of orbitals often changes a share by 10 to 60% of itself, and typically moves a centre by 0.1 eV, or by 0.3 for an early metal's d and 0.7 for a metal's p."}, "notes": ["Our DFT code projects the states on free atoms' orbitals, made orthogonal by Löwdin's method, and our own script averages over energy, so counts and shares are approximate.", "A shell's centre is the mean energy of the middle 80% of its filled states, over all its element's atoms, and its marks are the means around their 10% and 90% points. Its count includes its share of the bonds, so a formally empty shell has one too.", "Energies are from the Fermi level, and states are counted down to −17 eV. A shell may have gaps between its marks, so its centre is a mean and needn't be a level. Weight in a distant band can pull a mark far out, and the centre too.", "Densities of states are of both spins, and are converged to about 5%, except beside narrow peaks and in dips. Those at the Fermi level are averaged over about 0.1 eV, so beside a steep edge they take in its tail.", "The rest of the states lies in shells that aren't named, such as most elements' outer s, or in no orbital, as between the atoms. Most metals' empty p shells aren't projected on, so their neighbours' counts and shares take in part of that weight.", "The remaining notes are on the crystal's structure and ground state.", "A real form can lie above another if it is made at high pressure or temperature. DFT can also misrank two forms, as r²SCAN puts rutile above anatase, and hcp Co above bcc."], "caution": "The crystal's structure or ground state is in some doubt; see the notes after the results.", "values": {"filled_shells": {"Ga 4s": {"electrons_per_atom": 1.1, "centre_eV": -7.79, "lower_mark_eV": -11.3, "upper_mark_eV": -4.0}, "Ga 4p": {"electrons_per_atom": 2.2, "centre_eV": -4.54, "lower_mark_eV": -10.3, "upper_mark_eV": -1.8}, "Ge 4s": {"electrons_per_atom": 1.3, "centre_eV": -9.55, "lower_mark_eV": -11.6, "upper_mark_eV": -4.8}, "Ge 4p": {"electrons_per_atom": 3.1, "centre_eV": -3.83, "lower_mark_eV": -7.7, "upper_mark_eV": -1.6}}, "states_at_the_fermi_level_per_eV_per_atom": 0.01, "mean_states_per_eV_per_atom_in_ranges_from_the_fermi_level": {"−1.5 to 0 eV": 0.085, "−0.3 to 0 eV": 0.014, "0 to 0.3 eV": 0.064, "0 to 1.5 eV": 0.35}, "shares_at_the_fermi_level_percent": {"Ge 4p": 41, "Ga 4p": 21, "Ga 4s": 15, "Ge 4s": 11, "the rest": 13}, "states_at_the_fermi_level_per_eV_per_atom_of_its_element": {"Ga 4s": 0.005, "Ga 4p": 0.006, "Ge 4s": 0.003, "Ge 4p": 0.013}}, "structure": {"cell": {"a": 4.171, "c": 6.792}, "sites": [["Li", "2a", 0, 0, 0], ["Ga", "2b", "1/3", "2/3", 0.2009], ["Ge", "2b", "1/3", "2/3", 0.8164]], "relaxed_in": "r²SCAN", "starting_structure": "a measured one from the Crystallography Open Database"}, "ground_state": {"method": "r²SCAN", "program": "our DFT code", "energy_above_hull_meV_per_atom": 9, "magnetic_order": "none"}, "notes_on_the_results": {"notes": ["Within 1.5 eV of the Fermi level the density of states, per eV and atom and averaged over about 0.1 eV, is highest (0.57) at +1.45 eV. Within 1.5 eV of the Fermi level it is lowest (0.005) at −0.05 eV.", "The remaining notes are on the crystal's structure and ground state.", "The crystal lies 9 meV per atom above another structure of this formula, one built by analogy with a form of LiAlGe, in space group F-43m.", "The ground state's bands, in r²SCAN, touch or overlap only slightly, and that functional can close a real gap."]}, "run_times": {"this_property": ["Our DFT code, r²SCAN single point with density of states (6 atoms, 600 k-points, 3,240-point k-mesh for the density of states): 33 s on 4 vCPUs (AMD EPYC)."]}}